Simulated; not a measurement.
{"fragment": "HCO", "formula": "CHO", "covered_by": "C6H6*, 3 in the cell, or 1.7 a nm²", "abbreviations": {"C6H6": "benzene, C6H6"}, "face": "Mo(110)", "about": "Part of a network of reactions for the thermal atomic layer deposition of Mo on itself. The slab was cut from the crystal at rev-vdW-DF2's lattice (a = 3.149 Å), and is 6.7 Å thick, with its lowest 50% of atoms held. In rev-vdW-DF2's tests of this slab with Cl, CO and an adatom, a finer k-mesh than the energies' moved an energy of adsorption by up to 0.03 eV (1.5%), a wider cell (where the site was the same) by 0.02 eV (0.8%), and more held layers by 0.02 eV (0.9%), where the percentages are of those energies' mean size. ", "method": "Plane-wave PAW DFT in our DFT code. rev-vdW-DF2 made the structures and vibrations, from starts that learned potentials proposed, and r²SCAN+rVV10, optB88-vdW and RPBE are single points on those structures. optB88-vdW is close kin to rev-vdW-DF2, so their agreement shows little. RPBE has no dispersion, so it binds large fragments too weakly, to the slab and to each other. A star marks what is adsorbed. Energies are electronic, with no zero-point energy unless they say so. PET-MAD ran with D3 dispersion. The slab is Mo100, with its lowest 50 atoms held, in a cell of 1.75 nm² by 22.5 Å, with a dipole correction. Its k-mesh is 2×2 shifted for structures and 3×3 for energies, which are extrapolated from a Gaussian smearing of 0.2 eV. Each energy had a search for lower electronic states. rev-vdW-DF2's also tested for a magnet, and the other methods have spin only where it found one. In a bond or a structure the slab's atoms are marked (s) and the layer's (l), and z is from the slab's highest atom under the layer alone. Atoms count as bonded within 1.22 times the sum of their covalent radii plus 0.1 Å, and hollows of different stacking aren't told apart. Wavenumbers are with the slab held still, so by the reduced mass the stretch of a bond to one of its atoms is too low, by up to about half where that atom is much the lighter. The layer is held still too, so the stretch of a heavy atom's bond to one of its light atoms can be several times too low. The layer's copies are spectators, and whatever the equation names is added to them. Every structure has that same count, which stay whole on the slab but are arranged anew, and its energy is taken against the layer alone, as its own search arranged it, which needn't be the lowest way. What is added can squeeze the spectators into the rest of a small cell, which can cost more than on a wide face at this coverage. Only a metal atom that is added, bare or in a complex, may bond to spectators, and not if one of its ligands is their like. Any other bond to one counts as another species, and so as another step. Whether such a layer would form, or last at a process's temperature, isn't tested here.", "the_layer_alone_in_rev-vdW-DF2": {"copies_by_their_bonds": {"C to 1 Mo (×3); C to 2 Mo (×2); C to 3 Mo": 3}}, "known_errors": ["Against 9 binding energies of H, O and small molecules on Ru, Rh and Ir, derived from measurements, the mean absolute error was 0.33 eV (29% of the mean size) in rev-vdW-DF2, 0.49 (43%) in r²SCAN+rVV10, 0.33 (29%) in optB88-vdW and 0.29 (25%) in RPBE. In rev-vdW-DF2, all of them were too strong. RPBE's error is mostly that of NH₃ and two alkanes, which it binds too weakly or not at all. In rev-vdW-DF2, 7 differences between them of over 0.2 eV (0.61 on average) were 25% off, and 100% had the right sign. So rev-vdW-DF2 missed our pass mark (0.2 eV and 25%, with differences under 50% off and 85% right in sign). Trends between faces are barely tested. No measured case had a halogen, a precursor or a large ligand, or was on Mo or a compound.", "That check is of clean faces. Among spectators only two values were checked, water's binding among O on Ru and CO's barrier to burning among O on Rh (with 0.44 of a layer, against the measured 0.5), and the mean absolute error was 0.18 eV (20% of the mean size) in rev-vdW-DF2, 0.33 (37%) in r²SCAN+rVV10, 0.18 (21%) in optB88-vdW and 0.27 (30%) in RPBE. These are too few for a pass.", "A lower arrangement may exist. A fragment that is no step's reactant has seldom had such a start.", "Of 161 random states and tops on covered faces, a search twice as long from another seed found one lower by over 0.1 eV for 29 (18%), by 1.12 eV at most, and only a higher one for 25. It found one for 1 of the 2 that had none.", "In 14 random cases with no spin in the narrower cells, VASP's r²SCAN+rVV10 gave the saddles' heights over their two ends within 0.008 eV of this program's on average (1.0% of their mean size), and 0.04 eV at worst."], "search": "The learned potential PET-MAD relaxed 73 starts, and then 32 changes to the lowest. Some were set aside, as it bonded to a spectator (6 starts); it broke up (5 starts). Another learned potential relaxed the lowest again. DFT relaxed 4 of the proposed structures.", "reaction": "CH4(g) + H2O(g) → HCO* + 2.5 H2(g)", "its_energy_eV": {"covered": {"rev-vdW-DF2": 0.17, "r²SCAN+rVV10": 0.22, "optB88-vdW": 0.13, "RPBE": 1.02, "range": "0.89 eV, 231% of their mean size (0.09 eV without RPBE)", "signs": "agree"}, "clean": {"rev-vdW-DF2": 0.19, "r²SCAN+rVV10": 0.25, "optB88-vdW": 0.16, "RPBE": 0.96}}, "rise_from_the_clean_face_eV": {"rev-vdW-DF2": -0.02, "r²SCAN+rVV10": -0.03, "optB88-vdW": -0.02, "RPBE": 0.06, "range": "0.09 eV, of values near zero (0.01 eV without RPBE)", "signs": "too near zero to tell"}, "in_rev-vdW-DF2": {"bonded": "C to 3 Mo; O to 2 Mo", "bonded_on_the_clean_face": "C to 3 Mo; O to 2 Mo", "bonds_to_the_slab_Å": {"C1–Mo(s)": [2.11, 2.32, 2.46], "O3–Mo(s)": [2.09, 2.19]}, "own_bonds_Å": {"C1–H2": 1.11, "C1–O3": 1.43}, "bader_charge_e": -1.22, "bader_charges_e": {"C1": -0.2, "H2": 0.03, "O3": -1.05}, "work_function_eV": {"the_layer_alone": 3.73, "with_it": 3.75}, "wavenumbers_cm-1": "186 287 333 412 478 639 881 1159 2878", "to_the_nearest_spectators_Å": ["O3–H(l) 2.33", "C1–H(l) 2.78", "O3–H(l) 3.47"], "structure_Å": "C1 0.00 0.00 1.38; H2 -0.48 0.34 2.31; O3 1.42 0.00 1.53; Mo(s) -0.60 -1.33 -0.15; Mo(s) -1.45 1.30 -0.12; Mo(s) 1.23 1.34 -0.07; Mo(s) 2.21 -1.24 -0.08; H(l) 3.15 1.23 2.50; H(l) -1.58 -1.97 2.54; H(l) 2.84 -2.97 2.60"}, "notes": ["Some of the clean face's values are from a cell of another width."], "run_times": ["a search for a fragment's layers with the learned potential PET-MAD (172 atoms): 2,164 s on 16 vCPUs (Intel Xeon).", "anneals by molecular dynamics, and relaxations with a learned potential, and not DFT (136 atoms): 90 s on one shared H100.", "relaxations with a learned potential, and not DFT, 2 runs (136 to 139 atoms): 2 to 3 s each on one shared H100.", "rev-vdW-DF2 relaxation of a slab in our DFT code, 8 runs (136 to 139 atoms): 226 to 587 s each on 16 vCPUs (AMD EPYC).", "rev-vdW-DF2 single point on a slab in our DFT code, with a search for lower electronic states, 4 runs (136 to 139 atoms): 117 to 1,660 s each on 16 vCPUs (AMD EPYC, Intel Xeon).", "a search for a fragment's poses with the learned potential PET-MAD (103 atoms): 127 s on 16 vCPUs (Intel Xeon).", "a search for a fragment's poses among spectators with the learned potential PET-MAD (139 atoms): 351 s on 16 vCPUs (AMD EPYC).", "r²SCAN+rVV10 single point on a slab in our DFT code, with a search for lower electronic states, 2 runs (136 to 139 atoms): 258 to 270 s each on 16 vCPUs (AMD EPYC).", "optB88-vdW single point on a slab in our DFT code, with a search for lower electronic states, 2 runs (136 to 139 atoms): 145 to 295 s each on 16 vCPUs (AMD EPYC, Intel Xeon).", "RPBE single point on a slab in our DFT code, with a search for lower electronic states, 2 runs (136 to 139 atoms): 91 to 116 s each on 16 vCPUs (AMD EPYC, Intel Xeon).", "rev-vdW-DF2 force constants of an adsorbate by finite differences in our DFT code (139 atoms): 962 s on 16 vCPUs (Intel Xeon)."]}